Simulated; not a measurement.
{"material": "amorphous SiO₂/largely crystalline HfO₂ with an oxide layer of 75% Dy and 25% Ge", "family": "dipole layers between amorphous silica and largely crystalline hafnia", "design": {"dopant": "Ge", "codopant": "Dy", "share": 75}, "added_cations_1e14_per_cm2": {"Dy": 5.44, "Ge": 1.81}, "method": "Learned potentials made this structure. NEP89 quenched the two films, and PET-MAD relaxed them, and then, with every mass set to 25 u, melted the middle of the stack at 5000 K, held it at 3200 K for 4.5 ps, cooled it to 1400 K in 9 ps and then to 100 K, and relaxed it. r²SCAN in our DFT code at 500 eV (PAW, Γ point, dipole correction) then relaxed it for up to 12 steps, towards 0.12 eV/Å. Atoms tagged 0 stayed where the potentials put them, and those tagged 2 moved as one body. The undoped stacks' and crystalline oxides' values were calculated beforehand in our DFT code, with the same PAW files. A threshold shift is the vacuum step of a blank, which is the same stack with a layer of HfO₂, less this stack's. The learned potential is poor for open 4f shells, so it melted Y in place of Dy, and only the DFT relaxation tells the two apart. There Dy is trivalent, with its 4f electrons held in the core, so their levels are left out of the gap.", "check_against_measurements": "This method missed its check: for six elements, differences between mean shifts were 0.32 V off, where 0.25 was allowed and predicting no change gives 0.44. That supports a large change's direction, and not its size. The other quantities are unchecked. Measured with Dy alone, in other stacks: about −0.25 V from a 1 nm cap, of which an unknown share reached the interface (Van Elshocht et al., Journal of Vacuum Science and Technology B 27, 209, 2009). No measured shift was compared for Ge.", "limits": "There is no silicon channel, gate metal or fixed charge, and the layer was put at the interface by hand. The potentials have no explicit long-range electrostatics. PET-MAD's energies favour large dipoles more than r²SCAN's do, so it probably exaggerates differences between layers. The slab's free faces can set its gap. The melt's height is fixed by an assumed volume for each oxide, which the added thickness mostly repeats.", "note": "This is one small glass. Its step scatters from glass to glass by 0.6 to 1.2 V, depending on the layer, so only the mean of many is a prediction. A state's shares are as our DFT code divides it among the atoms, and another division would give other shares.", "caution": "Some of these results are doubtful; see the notes after them.", "zero_of_the_shifts": "The blank only adds HfO₂ to HfO₂, which should shift nothing, yet its vacuum step lies 0.26 ± 0.05 V from that of the stack with no layer, for an unknown cause. So the zero of these shifts is unsure by about that much, and those from the blank were mostly more negative than the measured ones.", "threshold_shift_of_all_cells_V": {"mean": -0.312, "standard_error": 0.073, "cells": 125, "mean_from_the_stack_with_no_layer": -0.043}, "r2SCAN": {"vacuum_step_hafnia_less_silica_eV": -1.017, "slab_gap_eV": 4.05, "highest_filled_state_shares": {"O": 0.96, "Si": 0.0, "Hf": 0.04, "Ge": 0.0, "Dy": 0.0}, "lowest_empty_state_shares": {"O": 0.57, "Si": 0.02, "Hf": 0.28, "Ge": 0.08, "Dy": 0.05}, "threshold_shift_V": -1.368, "largest_force_left_eV_per_angstrom": 0.101, "dopants": {"Dy": {"effective_coordination_number": 5.38, "oxygen_bond_angstrom": 2.254, "share_of_its_oxygens_on_Si": 0.54, "share_of_its_oxygens_on_Hf": 0.54}, "Ge": {"effective_coordination_number": 3.97, "oxygen_bond_angstrom": 1.745, "share_of_its_oxygens_on_Si": 0.12, "share_of_its_oxygens_on_Hf": 0.62}}, "Si_O_Si_bridges": 41, "oxygens_on_one_Si": 14, "O_O_bonds": 0}, "structure_from_the_learned_potentials": {"cell_angstrom": [10.5, 10.5, 29.0], "elements": "O Si Si Si O O O Si O O O Si Si O Si O Si Si Si O Si O O Si O O O Si Si O O O O O Si O O Si O O Si O O O O Si O O Si O O O O Si O Si O O O Si Si O O Si O O O O O O O O Hf O O Hf O O O O Hf O O Hf Hf O Hf O O O Hf O Hf O O O O O Hf O Hf O O O Hf O O Hf O O Hf Hf O O Hf O O O O Hf Hf O O O O Hf O Hf O O Hf O O O Hf O O O Hf O Hf O O Hf O O O O Ge Ge O Dy O O Dy Dy Dy Dy O O Dy O O O O", "tags": "111000111110010001101110010110011100010110000011001010110000011100100001212122111212211222111112212121112212111121222211221111222212112222221121111111111111111111111", "positions_angstrom": [[4.368, 7.585, 13.065], [4.038, 4.276, 11.308], [6.422, 7.354, 9.057], [1.159, 3.825, 5.878], [6.919, 7.622, 5.893], [6.469, 1.469, 6.115], [10.405, 4.299, 9.879], [9.614, 3.465, 11.022], [0.19, 2.422, 11.651], [7.229, 0.635, 10.89], [10.179, 0.21, 12.962], [8.874, 3.632, 6.203], [10.361, 4.846, 8.378], [3.583, 3.948, 15.014], [3.841, 4.795, 5.682], [1.033, 4.197, 7.464], [7.846, 0.888, 6.792], [8.212, 1.234, 9.806], [4.156, 9.322, 10.0], [4.77, 3.497, 5.282], [7.652, 7.28, 11.669], [9.688, 0.674, 9.931], [3.108, 8.353, 10.77], [8.081, 8.376, 6.777], [1.217, 0.791, 8.114], [9.169, 7.303, 12.063], [1.856, 8.238, 7.295], [6.286, 10.2, 11.774], [0.502, 10.49, 9.34], [8.982, 2.022, 6.496], [10.392, 9.069, 8.747], [5.36, 3.683, 12.111], [6.951, 8.732, 11.802], [6.83, 6.454, 12.871], [2.26, 1.358, 7.012], [3.602, 4.779, 7.281], [3.718, 9.927, 8.505], [9.6, 3.159, 14.871], [2.317, 4.683, 5.089], [8.349, 2.793, 10.214], [5.633, 7.023, 13.873], [7.567, 8.204, 8.337], [1.594, 2.268, 5.863], [10.159, 4.002, 5.252], [4.715, 6.122, 5.36], [6.066, 3.047, 6.166], [2.745, 6.174, 16.241], [5.419, 8.406, 9.69], [0.318, 7.854, 7.771], [0.245, 6.421, 8.544], [1.384, 0.138, 10.739], [8.157, 9.908, 6.236], [4.037, 5.894, 11.188], [4.162, 3.597, 8.223], [9.018, 4.463, 12.151], [3.286, 7.154, 11.883], [7.372, 3.883, 5.641], [3.384, 2.216, 7.824], [7.768, 0.681, 8.378], [3.17, 9.232, 7.129], [5.41, 7.195, 6.37], [4.09, 3.805, 9.773], [7.158, 6.565, 10.274], [0.843, 0.986, 12.076], [5.585, 6.609, 7.885], [2.811, 0.039, 6.235], [4.77, 10.349, 11.151], [9.612, 7.793, 6.65], [8.996, 4.578, 7.526], [4.389, 8.449, 6.438], [5.712, 3.369, 7.738], [2.031, 1.092, 13.218], [4.044, 10.452, 23.482], [8.994, 6.26, 19.122], [5.516, 10.453, 22.097], [6.906, 2.638, 16.414], [2.751, 8.71, 23.854], [8.036, 6.951, 21.903], [6.309, 9.621, 17.295], [0.379, 8.791, 20.261], [5.928, 10.38, 19.227], [8.039, 3.452, 21.904], [10.102, 0.312, 18.02], [4.044, 3.453, 23.485], [6.628, 5.205, 22.389], [5.437, 6.888, 17.543], [8.422, 0.359, 13.996], [5.511, 6.954, 22.095], [10.445, 1.702, 23.905], [10.444, 8.704, 23.908], [4.444, 5.117, 16.4], [1.888, 6.796, 12.516], [3.554, 1.669, 18.012], [6.659, 1.498, 20.266], [1.226, 5.213, 20.269], [2.79, 10.454, 21.896], [5.192, 8.701, 23.91], [10.364, 2.125, 15.899], [9.296, 3.452, 23.485], [6.513, 5.136, 20.194], [1.377, 5.207, 22.383], [5.7, 1.686, 17.759], [1.971, 8.892, 15.786], [6.041, 4.239, 17.432], [1.381, 1.705, 22.382], [0.26, 6.956, 22.092], [5.941, 8.597, 20.196], [6.631, 1.703, 22.39], [8.202, 2.831, 18.199], [10.034, 1.746, 20.233], [0.177, 6.849, 19.715], [2.833, 4.097, 19.659], [5.516, 3.454, 22.098], [0.626, 7.177, 17.789], [1.38, 8.705, 22.381], [0.265, 10.454, 22.092], [10.442, 5.204, 23.908], [5.189, 5.204, 23.911], [3.991, 10.489, 18.885], [6.424, 3.265, 19.343], [9.294, 6.953, 23.485], [8.042, 10.447, 21.904], [5.6, 5.691, 14.79], [2.619, 1.524, 16.222], [7.766, 0.846, 15.929], [9.601, 10.356, 20.17], [2.788, 3.455, 21.901], [9.298, 10.451, 23.484], [8.002, 5.205, 23.858], [8.005, 1.705, 23.86], [8.547, 9.869, 17.071], [2.748, 5.209, 23.854], [2.857, 3.614, 12.144], [1.821, 2.346, 18.972], [6.629, 8.703, 22.388], [2.784, 6.962, 21.899], [0.263, 3.455, 22.092], [2.752, 1.706, 23.854], [4.041, 6.955, 23.483], [5.192, 1.703, 23.911], [5.477, 6.721, 19.656], [8.67, 2.337, 13.805], [8.002, 8.702, 23.861], [10.218, 2.378, 18.36], [0.109, 6.618, 15.278], [6.516, 0.236, 13.282], [6.055, 8.222, 14.893], [9.541, 9.736, 15.296], [1.441, 7.333, 16.204], [6.358, 8.035, 16.601], [8.101, 7.811, 16.756], [1.12, 0.198, 15.135], [3.799, 5.853, 19.55], [8.406, 4.089, 15.564], [1.706, 3.697, 16.034], [9.278, 5.827, 17.035], [7.034, 4.144, 13.327], [0.06, 6.015, 13.088], [4.448, 2.907, 19.628], [8.032, 9.833, 19.1], [3.95, 2.438, 13.56], [0.281, 4.076, 14.308], [0.184, 4.205, 17.58], [3.277, 3.926, 17.626], [5.974, 2.79, 14.71]]}, "structure_after_r2SCAN": {"cell_angstrom": [10.5, 10.5, 29.0], "elements": "O Si Si Si O O O Si O O O Si Si O Si O Si Si Si O Si O O Si O O O Si Si O O O O O Si O O Si O O Si O O O O Si O O Si O O O O Si O Si O O O Si Si O O Si O O O O O O O O Hf O O Hf O O O O Hf O O Hf Hf O Hf O O O Hf O Hf O O O O O Hf O Hf O O O Hf O O Hf O O Hf Hf O O Hf O O O O Hf Hf O O O O Hf O Hf O O Hf O O O Hf O O O Hf O Hf O O Hf O O O O Ge Ge O Dy O O Dy Dy Dy Dy O O Dy O O O O", "tags": "111000111110010001101110010110011100010110000011001010110000011100100001212122111212211222111112212121112212111121222211221111222212112222221121111111111111111111111", "positions_angstrom": [[4.2, 7.602, 12.941], [3.835, 4.304, 11.26], [6.407, 7.363, 9.054], [1.159, 3.825, 5.878], [6.919, 7.622, 5.893], [6.469, 1.469, 6.115], [10.342, 4.299, 9.881], [9.48, 3.497, 11.002], [0.022, 2.441, 11.662], [7.203, 0.615, 10.912], [10.01, 0.223, 12.945], [8.874, 3.632, 6.203], [10.361, 4.846, 8.378], [3.207, 3.973, 14.92], [3.841, 4.795, 5.682], [1.033, 4.197, 7.464], [7.846, 0.888, 6.792], [8.166, 1.232, 9.811], [4.104, 9.3, 9.973], [4.77, 3.497, 5.282], [7.531, 7.286, 11.697], [9.653, 0.697, 9.909], [2.983, 8.378, 10.678], [8.081, 8.376, 6.777], [1.217, 0.791, 8.114], [9.04, 7.338, 12.109], [1.856, 8.238, 7.295], [6.175, 10.21, 11.744], [0.469, 10.503, 9.331], [8.982, 2.022, 6.496], [10.392, 9.069, 8.747], [5.123, 3.748, 12.118], [6.849, 8.748, 11.817], [6.666, 6.463, 12.87], [2.26, 1.358, 7.012], [3.602, 4.779, 7.281], [3.718, 9.927, 8.505], [9.287, 3.133, 14.807], [2.317, 4.683, 5.089], [8.248, 2.801, 10.173], [5.406, 7.012, 13.809], [7.567, 8.204, 8.337], [1.594, 2.268, 5.863], [10.159, 4.002, 5.252], [4.715, 6.122, 5.36], [6.066, 3.047, 6.166], [2.368, 6.165, 16.195], [5.371, 8.378, 9.695], [0.318, 7.854, 7.771], [0.245, 6.421, 8.544], [1.303, 0.163, 10.755], [8.157, 9.908, 6.236], [3.79, 5.91, 11.084], [4.162, 3.597, 8.223], [8.836, 4.499, 12.093], [3.088, 7.182, 11.798], [7.372, 3.883, 5.641], [3.384, 2.216, 7.824], [7.768, 0.681, 8.378], [3.17, 9.232, 7.129], [5.41, 7.195, 6.37], [4.053, 3.786, 9.763], [7.101, 6.568, 10.285], [0.677, 1.001, 12.057], [5.585, 6.609, 7.885], [2.811, 0.039, 6.235], [4.691, 10.359, 11.085], [9.612, 7.793, 6.65], [8.996, 4.578, 7.526], [4.389, 8.449, 6.438], [5.712, 3.369, 7.738], [1.847, 1.107, 13.205], [3.412, 10.393, 23.394], [8.508, 6.177, 18.996], [4.884, 10.394, 22.009], [6.533, 2.622, 16.367], [2.119, 8.651, 23.766], [7.404, 6.893, 21.814], [5.879, 9.628, 17.172], [-0.176, 8.736, 20.177], [5.476, 10.341, 19.123], [7.407, 3.394, 21.816], [9.67, 0.289, 17.979], [3.412, 3.394, 23.396], [5.996, 5.147, 22.3], [5.018, 6.884, 17.469], [8.196, 0.365, 13.936], [4.879, 6.895, 22.006], [9.813, 1.644, 23.817], [9.812, 8.645, 23.819], [4.07, 5.12, 16.314], [1.696, 6.878, 12.466], [3.161, 1.653, 17.935], [6.115, 1.462, 20.185], [0.673, 5.125, 20.178], [2.158, 10.395, 21.808], [4.56, 8.643, 23.822], [10.02, 2.065, 15.822], [8.664, 3.394, 23.397], [5.929, 5.11, 20.123], [0.745, 5.148, 22.295], [5.284, 1.677, 17.681], [1.598, 8.875, 15.816], [5.655, 4.226, 17.359], [0.749, 1.646, 22.293], [-0.372, 6.897, 22.004], [5.453, 8.572, 20.105], [5.999, 1.644, 22.302], [7.774, 2.796, 18.167], [9.691, 1.701, 20.173], [-0.344, 6.781, 19.648], [2.338, 4.093, 19.552], [4.884, 3.395, 22.01], [0.186, 7.114, 17.746], [0.748, 8.646, 22.292], [-0.367, 10.396, 22.003], [9.81, 5.146, 23.819], [4.557, 5.145, 23.822], [3.541, 10.458, 18.782], [5.966, 3.249, 19.282], [8.662, 6.895, 23.396], [7.41, 10.388, 21.816], [5.295, 5.675, 14.706], [2.289, 1.521, 16.118], [7.44, 0.863, 15.84], [9.115, 10.337, 20.078], [2.156, 3.396, 21.812], [8.667, 10.392, 23.396], [7.37, 5.147, 23.77], [7.373, 1.646, 23.771], [8.157, 9.861, 16.977], [2.116, 5.15, 23.766], [2.622, 3.635, 12.034], [1.38, 2.361, 18.768], [5.997, 8.645, 22.3], [2.152, 6.904, 21.81], [-0.369, 3.397, 22.004], [2.12, 1.647, 23.765], [3.409, 6.896, 23.395], [4.56, 1.644, 23.822], [4.933, 6.707, 19.584], [8.394, 2.342, 13.69], [7.37, 8.644, 23.772], [9.792, 2.357, 18.288], [-0.237, 6.607, 15.216], [6.304, 0.247, 13.254], [5.762, 8.216, 14.834], [9.23, 9.724, 15.252], [1.061, 7.31, 16.202], [5.975, 8.021, 16.551], [7.718, 7.8, 16.712], [0.849, 0.166, 15.045], [3.238, 5.883, 19.431], [8.071, 4.04, 15.492], [1.359, 3.627, 16.004], [8.881, 5.796, 16.912], [6.815, 4.158, 13.298], [-0.099, 6.0, 13.061], [3.968, 2.91, 19.54], [7.556, 9.848, 18.989], [3.683, 2.476, 13.514], [-0.026, 4.06, 14.283], [-0.234, 4.176, 17.483], [2.915, 3.937, 17.538], [5.667, 2.809, 14.644]]}, "notes_on_the_results": {"known_limit": "Where our DFT code holds a lanthanide's 4f shell in the core, it uses pslibrary's PAW files with an added f projector. That projector was set by agreement with VASP, so a repeat in VASP isn't wholly independent. "}, "run_times": ["melt and quench of 2 cells with the learned potential PET-MAD, 64 runs (165 atoms): 2,456 to 5,057 s each on 4 vCPUs (AMD EPYC, Intel Xeon).", "r²SCAN relaxation in our DFT code, 128 runs (165 atoms): 150 to 1,393 s each on 16 vCPUs (AMD EPYC, Intel Xeon).", "HSE06 single point in our DFT code, 3 runs (165 atoms): 461 to 1,679 s each on 16 vCPUs (AMD EPYC, Intel Xeon)."]}